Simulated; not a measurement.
{"formula": "La2Mg6Si3", "space_group": "P-62m", "property": "electric field gradients and quadrupole couplings", "method": {"name": "r²SCAN", "program": "dft", "known_error": "In our tests on 74 crystals, 83 quadrupole couplings of various elements lay typically 10% from the measured ones, and within 25% four times in five, though small ones can be far off."}, "notes": ["The gradients are for atoms at rest. Vzz is the tensor's principal value of largest size. A coupling is the size of eQVzz/h, for the isotope's tabulated quadrupole moment Q (Stone, IAEA, INDC(NDS)-0833, 2021). A site's number counts its element's sites in the structure's order."], "caution": "Some of these results are doubtful; see the notes after them.", "structure": {"cell": {"a": 8.214, "c": 4.352}, "sites": [["La", "2c", "1/3", "2/3", 0], ["Mg", "3f", 0.2056, 0, 0], ["Mg", "3g", 0.7071, 0, 0.5], ["Si", "3g", 0.3862, 0, 0.5]], "relaxed_in": "r²SCAN", "starting_structure": "a calculated one from the Open Quantum Materials Database"}, "values": {"sites": {"La": {"Vzz_1e21_V_per_m2": -5.42, "asymmetry": 0.0, "Vzz_axis": "along c", "isotope": "139La", "quadrupole_coupling_size_MHz": 27.0, "highest_NQR_line_MHz": 5.78}, "Mg1": {"Vzz_1e21_V_per_m2": 0.49, "asymmetry": 0.14, "isotope": "25Mg", "quadrupole_coupling_size_MHz": 2.34, "highest_NQR_line_MHz": 0.698}, "Mg2": {"Vzz_1e21_V_per_m2": -0.44, "asymmetry": 0.77, "isotope": "25Mg", "quadrupole_coupling_size_MHz": 2.13, "highest_NQR_line_MHz": 0.585}, "Si": {"Vzz_1e21_V_per_m2": -0.88, "asymmetry": 0.13}}}, "ground_state": {"method": "r²SCAN", "program": "dft", "energy_above_hull_meV_per_atom": 23, "magnetic_order": "none"}, "notes_on_the_results": {"notes": ["At Mg1, Mg2 and Si, a coarser mesh of k-points may change the gradient by up to a quarter, or by 0.04 × 10²¹ V/m² where it is small."]}, "run_times": {"this_property": ["r²SCAN single point with electric field gradients (11 atoms, 960 k-points): 13 s on 16 vCPUs (AMD EPYC).", "r²SCAN single point with electric field gradients (11 atoms, 432 k-points): 25 s on 4 vCPUs (AMD EPYC).", "Together these used 5.1 vCPU-minutes."]}}